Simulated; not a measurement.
{"property": "hyperfine couplings of a paramagnetic defect, as ESR and ENDOR would see them", "host": "rutile TiO₂", "formula": "TiO2", "defect": "Ag on a site of Ti", "symbol": "Ag_Ti", "charge": 0, "spin_S": "1/2", "method": "Every coupling is calculated by DFT, and not measured, in the plane-wave PAW program VASP 6.6.1 (a patched build), with the tensors as in Szász, Hornos, Marsman and Gali (Phys. Rev. B 88, 075202). Each is under its method's name: the screened hybrid HSE06; DD-PBE0, an unscreened hybrid with a share of 1/ε∞ = 0.143 of exact exchange (with ε∞ from r²SCAN in our DFT code); the meta-GGA r²SCAN; or the GGA PBEsol. With less exact exchange a trapped carrier tends to spread further. The cell has 144 sites, on r²SCAN's lattice from our DFT code, with the Γ point alone, a cutoff of 400 eV and the PAW files Ag_sv_GW, O and Ti_sv. The starting structure and the spin came from an earlier search over sites, shapes and spins, in r²SCAN and HSE06 in our DFT code. HSE06 relaxed it at that spin, aiming at forces under 0.05 eV/Å. Each method was then made self-consistent at that one structure and spin, from HSE06's orbitals. The contact term includes VASP's perturbative term for the core's polarisation at Ag, O and Ti, which VASP finds with a GGA's potential in every method. The calculation is scalar-relativistic, with no spin–orbit coupling, and so has no g shift and no orbital term. It has no vibrations either. Nuclear spins, moments and abundances are from EasySpin's table, after Stone (IAEA INDC(NDS)-0658 and 0650).", "lab_check": "For transition-metal guests' own nuclei, the method missed its check against 28 measured couplings: HSE06's median error in a coupling's size was 39%, with 8 within 30%. DD-PBE0's was 39%, r²SCAN's 51% and PBEsol's 48%. Even the 16 d³ and d⁵ ions of V to Fe, which have little orbital moment, were all too small in size in HSE06, by 30 to 57%. The 5 d⁷ and d⁸ ions of Co, Ni and Cu, whose orbital term is left out, were all too large, by 15 to 216%. For nuclei other than transition-metal guests' own, the method passed its check against 73 measured couplings of 45 centres: HSE06's median error in a coupling's size was 7%, with 65 within 30%. DD-PBE0's was 7%, r²SCAN's 10% and PBEsol's 19%. HSE06's median error in 16 measured quadrupole couplings' sizes was 8%, and 58 of 71 centres had the point group of their source's model. Signs weren't checked, and many of the measured values were read from abstracts or from others' tables. Another 8 measured centres have no finished calculation.", "known_error": "In tests in HSE06 on a few centres, the largest coupling of the atom with the most spin changed by up to 7% in a cell twice as large (5 centres, in SiC, AlN, Si₃N₄ and HfO₂), by up to 3% with a higher cutoff and finer grids (9 centres), and by under 1% when relaxed further (10). In the first two of those tests, weaker couplings changed by up to 11% and 6%. All of those were at the Γ point. For five more centres in smaller cells of InGaZnO₄, In₂O₃ and ZnO, three of them at a mean-value point, the higher cutoff and finer grids changed none by over 4%. In narrower gaps the spin reaches further, and the errors are larger: for Se⁺ in Si, in PBEsol, 512 sites on a mesh changed the nearest Si's coupling by about 20%, and a weaker one by over a factor of two. Each PAW file was tested on a few small radicals or free ions, against all-electron X2C in PySCF in the same functional, with the coupling's operator by our own code. Each isotope below has VASP's error in a for the worst test with s-like spin, and for the worst with pure p or d spin, whose a comes from polarisation alone, where there was such a test. Those errors are percentages of the all-electron HSE06 value, and a positive one lies on the side away from zero. With p or d spin, much of r²SCAN's and PBEsol's difference from HSE06 in a is this error in the core's treatment, so b and the atoms' spins compare the functionals more fairly. The field gradients weren't tested in that way. Quadrupole couplings of B, Zn, Ga, Ge and In may be somewhat off. Searching 47 defects again, with three times the random moves, found a state that was over 0.1 eV lower at 5 of their 154 stable charges (3%), all in oxides.", "definitions": "Couplings are for H = S·A·I, with the state's whole spin S, and include the sign of the isotope's magnetic moment. The isotropic part a is the contact term. The axial part b is half of the dipolar principal value of largest size, so an axial tensor has a + 2b along its axis and a − b across it. At g = 2, 28.0 MHz splits a line by 1 mT. Vzz is the electric field gradient's principal value of largest size, and η is |Vxx − Vyy|/|Vzz|. In the methods other than HSE06, b and Vzz are from the principal values whose axes lie nearest to HSE06's. An atom's spin is the net spin, in electrons, of all the space that is nearer to it than to any other atom, so a vacancy's is shared among its neighbours. The parts by angular momentum are those within its PAW sphere, which misses much of a diffuse orbital and can take in some of a neighbour's. Places are in Å from the defect's middle. They and the axes are in the Cartesian frame of the primitive cell below. A small v is a vacancy.", "notes": ["Spin lies in the d shell of Ag. Except in high-spin d⁵ and octahedral d³, the missing orbital term can change its couplings by up to a factor of three, or even their sign."], "structure_in_HSE06": {"in_words": "One Ag lies on a 6-fold site of Ti, with 6 O at 2.00 to 2.09 Å.", "atoms_as_element_x_y_z_spin": ["Ag 0.00 0.00 0.00 0.40", "O -0.91 0.91 -1.54 0.04", "O 0.91 -0.91 1.54 0.04", "O 0.91 -0.91 -1.54 0.04", "O -0.91 0.91 1.54 0.04", "O -1.48 -1.48 0.00 0.17", "O 1.48 1.48 0.00 0.17"]}, "spin_on_all_atoms_by_element": {"HSE06": {"Ag": 0.4, "O": 0.53, "Ti": 0.08}, "DD-PBE0": {"Ag": 0.38, "O": 0.53, "Ti": 0.1}, "r²SCAN": {"Ag": 0.38, "O": 0.52, "Ti": 0.1}, "PBEsol": {"Ag": 0.34, "O": 0.53, "Ti": 0.13}}, "isotopes": {"¹⁰⁷Ag": {"I": "1/2", "γ/2π_MHz/T": -1.731, "natural_abundance_percent": 51.839, "tests_on_radicals": {"with pure d spin": {"all_electron_a_in_HSE06_MHz": 108, "VASP's_error_percent": {"HSE06": 2}}, "with s-like spin": {"all_electron_a_in_HSE06_MHz": -1759, "VASP's_error_percent": {"HSE06": 1, "r²SCAN": 1, "PBEsol": 0}}, "VASP's_error_in_b_in_HSE06_percent": 1}}, "¹⁷O": {"I": "5/2", "γ/2π_MHz/T": -5.774, "Q_barn": -0.0256, "natural_abundance_percent": 0.038, "tests_on_radicals": {"with s-like spin": {"all_electron_a_in_HSE06_MHz": -275, "VASP's_error_percent": {"HSE06": 3, "r²SCAN": 15, "PBEsol": 6}}, "with pure p spin": {"all_electron_a_in_HSE06_MHz": -58.8, "VASP's_error_percent": {"HSE06": 5, "r²SCAN": 69, "PBEsol": 19}}, "VASP's_error_in_b_in_HSE06_percent": 2}}, "⁴⁷Ti": {"I": "5/2", "γ/2π_MHz/T": -2.404, "Q_barn": 0.302, "natural_abundance_percent": 7.44, "tests_on_radicals": {"with pure d spin": {"all_electron_a_in_HSE06_MHz": 54.8, "VASP's_error_percent": {"HSE06": 21, "r²SCAN": -7}}, "with s-like spin": {"all_electron_a_in_HSE06_MHz": -40.1, "VASP's_error_percent": {"HSE06": -18, "r²SCAN": 28, "PBEsol": -20}}, "VASP's_error_in_b_in_HSE06_percent": 6}}}, "about_the_shells": "No symmetry was imposed on the runs. The approximate point group has those of the crystal's operations that keep the nearby atoms within 0.07 Å (0.2 Å in a flexible network, if its bonds match), and the main spins and their couplings within 15%, in HSE06 or on a mesh if one was run. Spins and tensors are averaged over it, since the supercell and its k-point often have less symmetry than the defect. Where they split like nuclei by more than that, the group found is too low. A shell is the nuclei of one element that lie about as far from the defect's middle and whose principal values match within about 5% of the largest, by symmetry or by chance. Its values are their mean, and its place, neighbours and axis are those of one of them. Only the defect's own atoms, those with the most spin and the most strongly coupled are given, and none that lies nearly as close to the defect's image in the next cell. The values are for one frozen structure, whose spin can be gathered on fewer atoms than ESR finds. A real centre that hops or tunnels between like distortions shows their average, and one on another of the host's sites may differ.", "approximate_point_group": "D2h", "shells": [{"nucleus": "¹⁰⁷Ag", "count": 1, "role": "the defect's own and the one with the most spin in HSE06", "place_Å": "0.00 0.00 0.00", "neighbours": "6 O at 2.00 to 2.09 Å", "spin_on_each_atom": {"HSE06": 0.395, "DD-PBE0": 0.376, "r²SCAN": 0.376, "PBEsol": 0.338}, "spin_in_its_sphere_in_HSE06": {"s": -0.003, "p": -0.005, "d": 0.409}, "isotropic_a_MHz": {"HSE06": 73.4, "DD-PBE0": 57.2, "r²SCAN": 62.1, "PBEsol": 30.1}, "core's_part_of_a_in_HSE06_MHz": 17.5, "axial_b_MHz": {"HSE06": -27.5, "DD-PBE0": -25.9, "r²SCAN": -24.0, "PBEsol": -23.2}, "principal_values_in_HSE06_MHz": [109, 92.9, 18.4], "axis_of_b_in_HSE06": "0.71 0.71 0.00"}, {"nucleus": "¹⁷O", "count": 2, "place_Å": "-1.48 -1.48 0.00", "from_the_nearest_atom_with_the_most_spin_Å": 2.09, "neighbours": "2 Ti at 1.89 to 1.90 Å and 1 Ag at 2.09 Å", "spin_on_each_atom": {"HSE06": 0.171, "DD-PBE0": 0.166, "r²SCAN": 0.165, "PBEsol": 0.155}, "spin_in_its_sphere_in_HSE06": {"s": 0.012, "p": 0.145}, "isotropic_a_MHz": {"HSE06": -91.7, "DD-PBE0": -82.4, "r²SCAN": -88.7, "PBEsol": -70.5}, "core's_part_of_a_in_HSE06_MHz": 22.6, "axial_b_MHz": {"HSE06": -26.6, "DD-PBE0": -25.5, "r²SCAN": -25.1, "PBEsol": -22.8}, "principal_values_in_HSE06_MHz": [-145, -65.6, -64.5], "axis_of_b_in_HSE06": "0.71 0.71 0.00", "quadrupole_coupling_eQVzz/h_MHz": {"HSE06": -4.94, "DD-PBE0": -4.89, "r²SCAN": -4.75, "PBEsol": -4.77}, "η_in_HSE06": 0.38}, {"nucleus": "¹⁷O", "count": 4, "place_Å": "-0.91 0.91 1.54", "from_the_nearest_atom_with_the_most_spin_Å": 2.01, "neighbours": "2 Ti at 1.92 to 2.01 Å and 1 Ag at 2.01 Å", "spin_on_each_atom": {"HSE06": 0.036, "DD-PBE0": 0.036, "r²SCAN": 0.036, "PBEsol": 0.036}, "spin_in_its_sphere_in_HSE06": {"s": 0.002, "p": 0.032}, "isotropic_a_MHz": {"HSE06": -12.9, "DD-PBE0": -11.7, "r²SCAN": -14.7, "PBEsol": -10.1}, "core's_part_of_a_in_HSE06_MHz": 5.07, "axial_b_MHz": {"HSE06": -6.53, "DD-PBE0": -6.39, "r²SCAN": -6.27, "PBEsol": -5.97}, "principal_values_in_HSE06_MHz": [-25.9, -6.55, -6.12], "axis_of_b_in_HSE06": "-0.34 0.34 0.87", "quadrupole_coupling_eQVzz/h_MHz": {"HSE06": -8.55, "DD-PBE0": -8.28, "r²SCAN": -8.04, "PBEsol": -7.76}, "η_in_HSE06": 0.43}, {"nucleus": "¹⁷O", "count": 2, "place_Å": "-3.21 -3.21 0.00", "from_the_nearest_atom_with_the_most_spin_Å": 4.54, "neighbours": "3 Ti at 1.95 to 1.97 Å", "spin_on_each_atom": {"HSE06": 0.01, "DD-PBE0": 0.011, "r²SCAN": 0.012, "PBEsol": 0.014}, "spin_in_its_sphere_in_HSE06": {"s": 0.001, "p": 0.006}, "isotropic_a_MHz": {"HSE06": -5.03, "DD-PBE0": -5.18, "r²SCAN": -5.97, "PBEsol": -5.62}, "core's_part_of_a_in_HSE06_MHz": 0.9, "axial_b_MHz": {"HSE06": -1.6, "DD-PBE0": -1.74, "r²SCAN": -1.85, "PBEsol": -1.99}, "principal_values_in_HSE06_MHz": [-8.23, -3.52, -3.33], "axis_of_b_in_HSE06": "0.71 0.71 0.00", "quadrupole_coupling_eQVzz/h_MHz": {"HSE06": 1.63, "DD-PBE0": 1.38, "r²SCAN": 1.28, "PBEsol": 0.96}, "η_in_HSE06": 0.68}, {"nucleus": "⁴⁷Ti", "count": 4, "place_Å": "-2.34 -2.31 1.48", "from_the_nearest_atom_with_the_most_spin_Å": 3.6, "neighbours": "6 O at 1.90 to 2.01 Å", "spin_on_each_atom": {"HSE06": 0.01, "DD-PBE0": 0.014, "r²SCAN": 0.015, "PBEsol": 0.02}, "spin_in_its_sphere_in_HSE06": {"p": 0.001, "d": 0.01}, "isotropic_a_MHz": {"HSE06": -0.25, "DD-PBE0": -0.07, "r²SCAN": -0.34, "PBEsol": 0.43}, "core's_part_of_a_in_HSE06_MHz": 0.55, "axial_b_MHz": {"HSE06": -0.64, "DD-PBE0": -0.67, "r²SCAN": -0.68, "PBEsol": -0.71}, "principal_values_in_HSE06_MHz": [-1.53, 0.7, 0.08], "axis_of_b_in_HSE06": "-0.38 -0.38 0.84", "quadrupole_coupling_eQVzz/h_MHz": {"HSE06": -25.3, "DD-PBE0": -24.6, "r²SCAN": -24.6, "PBEsol": -22.9}, "η_in_HSE06": 0.32}, {"nucleus": "⁴⁷Ti", "count": 2, "place_Å": "-0.01 -0.01 2.97", "from_the_nearest_atom_with_the_most_spin_Å": 2.97, "neighbours": "6 O at 1.92 to 2.02 Å", "spin_on_each_atom": {"HSE06": 0.008, "DD-PBE0": 0.01, "r²SCAN": 0.01, "PBEsol": 0.013}, "spin_in_its_sphere_in_HSE06": {"d": 0.008}, "isotropic_a_MHz": {"HSE06": 0.82, "DD-PBE0": 0.79, "r²SCAN": 0.56, "PBEsol": 0.81}, "core's_part_of_a_in_HSE06_MHz": 0.44, "axial_b_MHz": {"HSE06": 0.19, "DD-PBE0": 0.22, "r²SCAN": 0.23, "PBEsol": 0.26}, "principal_values_in_HSE06_MHz": [1.2, 0.63, 0.61], "axis_of_b_in_HSE06": "0.71 0.71 0.00", "quadrupole_coupling_eQVzz/h_MHz": {"HSE06": -23.7, "DD-PBE0": -23.2, "r²SCAN": -23.2, "PBEsol": -21.9}, "η_in_HSE06": 0.8}], "agreement_between_methods": {"about": "Each is against HSE06. The overlap is 1 − Σ|s − s′|/Σ(|s| + |s′|) over all atoms, and is 1 where their spins are the same. The counts and the mean are over the shells above that have a principal value of 5 MHz or more in HSE06, and the mean is of the changes' sizes, in the principal value whose axis lies nearest to that of HSE06's largest.", "DD-PBE0": {"overlap_of_the_atoms'_spins": 0.97, "shells_with_the_same_sign_of_a": "4 of 4", "same_strongest_shell": true, "mean_change_in_the_largest_principal_value_percent": 9}, "r²SCAN": {"overlap_of_the_atoms'_spins": 0.96, "shells_with_the_same_sign_of_a": "4 of 4", "same_strongest_shell": true, "mean_change_in_the_largest_principal_value_percent": 10}, "PBEsol": {"overlap_of_the_atoms'_spins": 0.91, "shells_with_the_same_sign_of_a": "4 of 4", "same_strongest_shell": true, "mean_change_in_the_largest_principal_value_percent": 24}}, "host_crystal": {"space_group": "P4_2/mnm", "primitive_cell_Å": ["0.0000 0.0000 2.9532", "4.5962 0.0000 0.0000", "0.0000 4.5962 0.0000"], "supercell_matrix": [[3, 0, 2], [-3, 2, 0], [-3, 0, 2]], "nearest_image_Å": 12.8}, "run_times": ["a rough start in PBEsol or PBEsol+U, an HSE06 relaxation, and the couplings in HSE06 and then in the three other methods, in VASP (144 atoms): 8,405 s on 16 vCPUs (AMD EPYC)."]}